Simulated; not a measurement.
{"formula": "LaZr9O20", "space_group": "P1", "property": "surface energy and band edges", "of": {"face": "(1 2 2)", "terminations": ["O, with 8 O at 0.26 Å beneath it as cut", "5 O, with 3 O at 0.65 Å beneath it as cut"]}, "method": {"name": "r²SCAN on a slab", "program": "dft"}, "notes": ["The cut breaks 12.9 Zr–O (2.05 to 2.75 Å) and 1.7 La–O (2.41 to 2.64 Å) bonds per nm², for the two new faces together.", "The slab's two sides differ, so its energy and stress are their means, and any pair of numbers is in the order of the terminations.", "The slab is bare and stoichiometric. A learned potential (PET-OMat) chose its cut.", "The remaining notes are on the crystal's structure and ground state.", "Where the moments lie on non-metals, the gap in r²SCAN can be far narrower than a hybrid functional's.", "r²SCAN can choose the wrong magnetic order, or give one to a crystal that really has none."], "caution": "Some of these results are doubtful; see the notes after them.", "structure": {"cell": {"a": 6.369, "b": 7.333, "c": 8.425, "alpha": 75.19, "beta": 77.26, "gamma": 71.09}, "sites": [["La", "1a", -0.0005, -0.0017, 0.0002], ["Zr", "1a", 0.1982, 0.3097, 0.6034], ["Zr", "1a", 0.2042, 0.8151, 0.6034], ["Zr", "1a", 0.3876, 0.1026, 0.2209], ["Zr", "1a", 0.4182, 0.6161, 0.2086], ["Zr", "1a", 0.5881, 0.9139, 0.8062], ["Zr", "1a", 0.6098, 0.4273, 0.7934], ["Zr", "1a", 0.794, 0.7022, 0.4175], ["Zr", "1a", 0.804, 0.2099, 0.4014], ["Zr", "1a", 0.9769, 0.5021, 0.0102], ["O", "1a", 0.0221, 0.2074, 0.1708], ["O", "1a", 0.133, 0.5645, 0.4226], ["O", "1a", 0.1518, 0.6472, 0.0929], ["O", "1a", 0.1806, 0.1349, 0.4433], ["O", "1a", 0.2421, 0.9838, 0.7498], ["O", "1a", 0.3171, 0.5166, 0.6894], ["O", "1a", 0.3432, 0.3542, 0.0059], ["O", "1a", 0.3996, 0.9186, 0.052], ["O", "1a", 0.4083, 0.7928, 0.3716], ["O", "1a", 0.5124, 0.3152, 0.283], ["O", "1a", 0.5332, 0.1593, 0.6024], ["O", "1a", 0.5982, 0.7265, 0.6439], ["O", "1a", 0.6222, 0.5825, 0.9652], ["O", "1a", 0.6679, 0.1326, 0.8807], ["O", "1a", 0.7227, 0.9593, 0.2451], ["O", "1a", 0.7698, 0.547, 0.2409], ["O", "1a", 0.8138, 0.3868, 0.5571], ["O", "1a", 0.9165, 0.9131, 0.5008], ["O", "1a", 0.9274, 0.7721, 0.8309], ["O", "1a", 0.9814, 0.3438, 0.8278]], "relaxed_in": "r²SCAN", "starting_structure": "a calculated one from the Alexandria database", "slab": {"atoms": 180, "thickness_A": 18.4, "surface_cell": {"a": 9.65, "b": 12.47, "gamma": 74.9}}}, "values": {"mean_surface_energy_J_per_m2": null, "ionisation_energy_eV": null, "electron_affinity_eV": null}, "ground_state": {"method": "r²SCAN", "program": "dft", "energy_above_hull_meV_per_atom": 80, "magnetic_order": "ferromagnetic", "kind_of_order_is_decided_in_this_method": false}, "notes_on_the_results": {"notes": ["As cut, the slab has an electric field inside, from a polar cut or from charge that passes between its sides, and it wasn't relaxed. Another termination of this face needn't have one. Such a field tilts a slab's levels, and makes its energy depend on its thickness. So its figures are unreliable, and none is given as a value.", "The remaining notes are on the crystal's structure and ground state.", "Learned potentials relaxed some other structures of this formula and put them higher, and DFT didn't calculate them, so one may still be lower.", "The magnetic order is undecided, since the lowest states are too close to rank with confidence.", "The gap depends on the order: in r²SCAN and on the same k-points, another state, with opposed spins and no net moment, has a gap that is 0.07 eV wider."], "on_the_method": {"known_error": "None applies, since it gives no value."}}, "run_times": {"this_property": ["The learned potential PET-OMat, first guess at the structure, which DFT may not use (30 atoms): 16 s on 4 vCPUs (AMD EPYC).", "The learned potential PET-OMat, screening and relaxations of candidate slabs, 8 runs: from 9 s (at most 96 atoms) to 9.0 min (at most 200 atoms, 9 faces) on 16 vCPUs, summing to 24 min.", "r²SCAN single point, 26 runs (spin-polarised): from 17 s (30 atoms, 48 k-points) to 14 min (180 atoms, 6 k-points, cell with vacuum) on 16 vCPUs, summing to 2.0 h.", "r²SCAN single point, 3 runs (180 atoms, spin-polarised, cell with vacuum): from 20 min (30 k-points) to 48 min (32 k-points) on 32 vCPUs (Intel Xeon), summing to 1.7 h.", "r²SCAN single point (30 atoms, 99 k-points, spin-polarised): 2.2 min on 4 vCPUs (Intel Xeon 6975P-C).", "r²SCAN relaxation in a fixed cell, 4 runs (spin-polarised, cell with vacuum): from 89 s (60 atoms, 4 k-points, 14 steps) to 15 min (180 atoms, 6 k-points, 16 steps) on 16 vCPUs, summing to 32 min.", "r²SCAN relaxation in a fixed cell (60 atoms, 25 k-points, spin-polarised, cell with vacuum, 10 steps): 18 s on one H100 GPU.", "r²SCAN single point with band energies, 3 runs (spin-polarised): from 14 s (30 atoms, 24 k-points, bands at 1 k-point) to 12 min (180 atoms, 9 k-points, bands at 14 k-points, cell with vacuum) on 16 vCPUs (AMD EPYC), summing to 25 min.", "HSE06 single point with band energies (30 atoms, 24 k-points, bands at 4 k-points, spin-polarised): 97 s on 16 vCPUs (AMD EPYC).", "HSE06 single point (60 atoms, 9 k-points, spin-polarised, cell with vacuum): 13 min on 16 vCPUs (Intel Xeon).", "Together these used 112 vCPU-hours and 18 s of an H100.", "These runs were for 7 cuts of its faces together."]}}